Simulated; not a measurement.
{"formula": "Cs2AgInBr6", "space_group": "Fm-3m", "property": "orbital make-up of the electronic states", "method": {"name": "r²SCAN+rVV10, with Löwdin's projections of the states", "program": "our DFT code", "known_error": "In our tests on 61 crystals, our DFT code and VASP agreed within 0.05 eV on a centre and 1 point on a share nine times in ten, but another choice of orbitals often changes a share by 10 to 60% of itself, and typically moves a centre by 0.1 eV, or by 0.3 for an early metal's d and 0.7 for a metal's p."}, "notes": ["Our DFT code projects the states on free atoms' orbitals, made orthogonal by Löwdin's method, and our own script averages over energy, so counts and shares are approximate.", "A shell's centre is the mean energy of the middle 80% of its filled states, over all its element's atoms, and its marks are the means around their 10% and 90% points. Its count includes its share of the bonds, so a formally empty shell has one too.", "Energies are from the valence-band top, and states are counted down to −12 eV, or −17 for Cs 5p, In 5s, In 5p and Br 4p. A shell may have gaps between its marks, so its centre is a mean and needn't be a level. Weight in a distant band can pull a mark far out, and the centre too.", "The shares of the highest filled and the lowest empty state are means over any states that are degenerate with them. Those within 0.3 eV can differ, since a flatter band nearby can outweigh that state.", "The empty d shell of Cs isn't projected on, so the other atoms' shares take in part of that weight.", "These states are calculated without spin–orbit coupling, which would split Br 4p, Cs 5p and In 5p.", "The remaining notes are on the crystal's structure and ground state.", "r²SCAN+rVV10 puts Cu's and Ag's filled d levels too high, so such a compound's gap is typically 1 to 2 eV too narrow, and can close."], "caution": "Some of these results are doubtful; see the notes after them.", "values": {"filled_shells": {"Cs 5p": {"electrons_per_atom": 6.0, "centre_eV": -7.1, "lower_mark_eV": -7.2, "upper_mark_eV": -7.0}, "Ag 4d": {"electrons_per_atom": 9.9, "centre_eV": -2.43, "lower_mark_eV": -3.6, "upper_mark_eV": -0.8}, "In 5s": {"electrons_per_atom": 0.9, "centre_eV": -6.25, "lower_mark_eV": -13.8, "upper_mark_eV": -3.0}, "In 5p": {"electrons_per_atom": 1.5, "centre_eV": null, "lower_mark_eV": null, "upper_mark_eV": -1.6}, "Br 4p": {"electrons_per_atom": 5.5, "centre_eV": -1.87, "lower_mark_eV": -4.0, "upper_mark_eV": -0.8}}, "shares_within_0.3_eV_of_the_valence_band_top_percent": {"Br 4p": 64, "Ag 4d": 32, "In 5p": 1, "the rest": 2}, "shares_within_0.3_eV_of_the_conduction_band_bottom_percent": {"In 5s": 42, "Br 4p": 16, "the rest": 42}, "shares_of_the_highest_filled_state_percent": {"Br 4p": 66, "Ag 4d": 32, "the rest": 2}, "shares_of_the_lowest_empty_state_percent": {"In 5s": 43, "Br 4p": 10, "the rest": 47}}, "structure": {"cell": {"a": 10.959}, "sites": [["Cs", "8c", 0.25, 0.25, 0.25], ["Ag", "4a", 0, 0, 0], ["In", "4b", 0.5, 0.5, 0.5], ["Br", "24e", 0.255, 0, 0]], "relaxed_in": "r²SCAN+rVV10", "starting_structure": "a calculated one from the Materials Project"}, "ground_state": {"method": "r²SCAN+rVV10", "program": "our DFT code", "energy_above_hull_meV_per_atom": 0, "magnetic_order": "none"}, "notes_on_the_results": {"notes": ["Part of In 5p lies far down, among the s bands, which pull its lower mark down to −14.3 eV, and can pull its centre too, which comes out at −7.03 eV, so neither is given as a value.", "The highest energy at which Cs 5p holds most of the states is −7.03 eV, and the next band begins 0.95 eV above that.", "The rest of the states lies in shells that aren't named, such as most elements' outer s, or in no orbital, as between the atoms. At the conduction-band bottom it is so large that the named shells are a poor description. Most metals' empty p shells aren't projected on, so their neighbours' counts and shares take in part of that weight."]}, "run_times": {"this_property": ["Our DFT code, r²SCAN+rVV10 single point with density of states (10 atoms, 5×5×5 k-mesh, 9×9×9 k-mesh for the density of states): 20 s on 16 vCPUs (Intel Xeon)."]}}